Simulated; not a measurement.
{"formula": "Sr5ZnIn4", "space_group": "P4/mmm", "property": "relaxed structure and formation energy", "method": {"name": "r²SCAN", "program": "dft", "known_error": "On alloys and other crystals with few anions or none in our tests, it missed measured formation enthalpies by 0.05 eV per atom and volumes by 1.5% on average. Its competing phases and elements may have used any of our builds. Put on one zero, their energies agreed within 0.13 meV per atom in nine of ten, but about one magnetic run in fifty ended in another state."}, "notes": ["A learned potential took the relaxation's first steps, and DFT finished it. No distortion of lower symmetry was looked for, except any that an order of spins or orbitals brings, so the crystal may be unstable against one.", "The hull is built from a list of measured and predicted phases of these elements, in the same method. Most of those were relaxed by a learned potential and then loosely by DFT, which in a few left the potential's cell as it was.", "The states at the Fermi level are averaged over about 0.1 eV.", "A label such as Sr1 counts that element's sites, in the structure's order.", "The formation energy is relative to fcc Sr (ferromagnetic in r²SCAN, unlike the real metal; the moments lower that metal by about 8 meV per Sr atom), hcp Zn and tetragonal In.", "Our list of phases has no other structure of this formula, so none was compared."], "structure": {"cell": {"a": 4.019, "c": 20.211}, "sites": [["Sr", "1a", 0, 0, 0], ["Sr", "2g", 0, 0, 0.2026], ["Sr", "2g", 0, 0, 0.4055], ["Zn", "1d", 0.5, 0.5, 0.5], ["In", "2h", 0.5, 0.5, 0.101], ["In", "2h", 0.5, 0.5, 0.3039]], "relaxed_in": "r²SCAN", "before_relaxation": {"source": "a calculated one from the Alexandria database", "space_group": "P4/mmm", "cell": {"a": 4.067, "c": 20.034}, "sites": [["Sr", "1a", 0, 0, 0], ["Sr", "2g", 0, 0, 0.2022], ["Sr", "2g", 0, 0, 0.4047], ["Zn", "1d", 0.5, 0.5, 0.5], ["In", "2h", 0.5, 0.5, 0.1017], ["In", "2h", 0.5, 0.5, 0.3021]]}}, "values": {"formation_energy_eV_per_atom": -0.463, "energy_above_hull_meV_per_atom": 34, "cohesive_energy_eV_per_atom": 2.47, "band_gap_eV": 0.0, "states_at_fermi_level_per_eV_per_atom": 0.56, "unenhanced_sommerfeld_coefficient_mJ_per_K2_per_mol_of_atoms": 1.31, "density_g_per_cm3": 4.9, "volume_Å3_per_atom": 32.64, "magnetic_order": "none", "dimensions_of_bonding": 3, "is_polar": false, "nearest_neighbours_Å": {"Sr–Zn": 3.42, "Sr–In": 3.5}, "neighbours": {"Sr1": "8 In at 3.50 Å and 6 Sr (4 at 4.02 and 2 at 4.09 Å)", "Sr2": "8 In (4 at 3.50 and 4 at 3.51 Å) and 6 Sr (4 at 4.02, 1 at 4.09 and 1 at 4.10 Å)", "Sr3": "4 Zn at 3.42 Å, 4 In at 3.51 Å and 6 Sr (1 at 3.82, 4 at 4.02 and 1 at 4.10 Å)", "Zn": "8 Sr at 3.42 Å [cube]", "In1": "8 Sr (4 at 3.50 and 4 at 3.51 Å)", "In2": "8 Sr (4 at 3.50 and 4 at 3.51 Å)"}, "shortest_distances_of_other_pairs_Å": {"Zn–In": 3.96}, "lowest_mixture_of_other_formulas": [{"formula": "SrIn", "space_group": "Fdd2", "share_of_atoms": 0.6, "formation_energy_eV_per_atom": -0.564, "structure_is_from": "the Materials Project"}, {"formula": "Sr3In2", "space_group": "C2/c", "share_of_atoms": 0.25, "formation_energy_eV_per_atom": -0.484, "structure_is_by_analogy": true}, {"formula": "SrZn2", "space_group": "Imma", "share_of_atoms": 0.15, "formation_energy_eV_per_atom": -0.246, "structure_is_from": "the Materials Project"}], "energy_above_that_mixture_meV_per_atom": 34}, "notes_on_the_results": {"notes": ["The relaxed crystal is itself among the listed phases, one from Alexandria.", "No moments survive from a start with parallel spins."]}, "run_times": {"relaxation_and_ground_state": ["The learned potential PET-MAD, first guess at the structure, which DFT may not use (10 atoms): 17 s on 4 vCPUs (AMD EPYC).", "r²SCAN single point, 4 runs (10 atoms): from 11 s (98 k-points, light settings) to 22 s (288 k-points) on 4 vCPUs (AMD EPYC), summing to 75 s.", "r²SCAN relaxation (10 atoms, 128 k-points, 4 steps): 9 s on 16 vCPUs (AMD EPYC).", "r²SCAN single point with band energies (10 atoms, 144 k-points, bands at 96 k-points): 12 s on 16 vCPUs (AMD EPYC).", "Together these used 12 vCPU-minutes."]}}